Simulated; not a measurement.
{"formula": "Ca2Pt4AgSb3", "space_group": "P-4m2", "property": "plasma frequency and Fermi velocity", "method": {"name": "r²SCAN", "program": "The DFT code and BoltzTraP2 26.3.1", "known_error": "In our tests on 28 metals, its plasma frequencies missed the measured ones by 13% in the median and were mostly too high, most of all in the magnets Fe and FeSn, at 1.7 and 2.6 times the measured."}, "notes": ["BoltzTraP2 interpolated the bands from 605 irreducible k-points. The sums over the Fermi surface are at 300 K, without spin–orbit coupling. The plasma frequency is Drude's, unscreened. All electrons are taken to have one mean free path λ, which isn't calculated. Correlations that make electrons heavier are left out."], "structure": {"cell": {"a": 4.531, "c": 10.687}, "sites": [["Ca", "2g", 0, 0.5, 0.2506], ["Pt", "1a", 0, 0, 0], ["Pt", "1b", 0.5, 0.5, 0], ["Pt", "2g", 0, 0.5, 0.6335], ["Ag", "1c", 0.5, 0.5, 0.5], ["Sb", "1d", 0, 0, 0.5], ["Sb", "2g", 0, 0.5, 0.8701]], "relaxed_in": "r²SCAN", "starting_structure": "a calculated one from the Alexandria database"}, "values": {"plasma_frequency_eV": 4.37, "rms_fermi_velocity_1e5_m_per_s": 6.45, "resistivity_times_mean_free_path_1e-16_ohm_m2": 17.2, "lowest_plasma_frequency_eV": 3.65, "highest_plasma_frequency_eV": 4.7, "resistivity_times_mean_free_path_along_best_axis_1e-16_ohm_m2": 14.7, "resistivity_times_mean_free_path_along_worst_axis_1e-16_ohm_m2": 25.5}, "ground_state": {"method": "r²SCAN", "program": "dft", "energy_above_hull_meV_per_atom": 72, "magnetic_order": "none"}, "notes_on_the_results": {"notes": ["The plasma frequency is 4.70 eV in the ab plane and 3.65 along c, with a root mean square of 4.37. On their own k-mesh, these sums have 0.39 states per eV and atom at the Fermi level.", "The resistivity times λ is 14.7 × 10⁻¹⁶ Ω m² in the ab plane and 25.5 along c, with a harmonic mean of 17.2."]}, "run_times": {"this_property": ["r²SCAN single point with band energies (10 atoms, 196 k-points, bands at 42 k-points): 27 s on 4 vCPUs (AMD EPYC).", "r²SCAN single point with band energies, 6 runs (10 atoms, 196 k-points): from 23 s (bands at 105 k-points) to 1.8 min (bands at 320 k-points) on 16 vCPUs, summing to 4.4 min.", "BoltzTraP2, band interpolation and Boltzmann transport, 4 runs (10 atoms, 6 bands): from 4 s (42 irreducible k-points) to 7 s (605 irreducible k-points) on 4 vCPUs (AMD EPYC), summing to 21 s.", "Together these used 73 vCPU-minutes."]}}